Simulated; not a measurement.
{"formula": "Ca3CuAl4", "space_group": "Pmmn", "property": "Bader charges", "method": {"name": "r²SCAN, with Bader's analysis of the density", "program": "our DFT code", "known_error": "In our tests on over 100 crystals, our DFT code's and VASP's mean charges of an element differed by 0.01 e in the median, and by about 0.3 e at most, in perchlorates, where our DFT code's match a calculation with all the electrons."}, "notes": ["Sites are numbered by element in the order of the structure's list, and are given only where an element's atoms differ by 0.05 e or more.", "A Bader charge is not an oxidation state: in a salt it's usually smaller, and in an alloy it also counts how the atoms share the space.", "Our own script averages the atoms' charges, and gives any maximum of the density on a bond between two like atoms of a non-metal or metalloid to those atoms.", "Electrons between the atoms, as in an electride, count as an atom's unless the density has a maximum there."], "values": {"mean_charges_e": {"Ca": 1.34, "Cu": -1.95, "Al": -0.52}, "charges_of_unlike_sites_e": {"Al1": -0.65, "Al2": -0.39}, "mean_basin_volumes_Å3": {"Ca": 16.1, "Cu": 28.1, "Al": 29.3}}, "structure": {"origin_choice": 2, "cell": {"a": 5.597, "b": 11.511, "c": 6.018}, "sites": [["Ca", "2a", 0.25, 0.25, 0.0304], ["Ca", "4e", 0.25, 0.5112, 0.6895], ["Cu", "2b", 0.25, 0.75, 0.8256], ["Al", "4e", 0.25, 0.63, 0.1766], ["Al", "4f", 0.0029, 0.25, 0.5218]], "relaxed_in": "r²SCAN", "starting_structure": "a calculated one from the Alexandria database"}, "ground_state": {"method": "r²SCAN", "program": "our DFT code", "energy_above_hull_meV_per_atom": 50, "magnetic_order": "none"}, "run_times": {"this_property": ["Our DFT code, r²SCAN single point with Bader charges (16 atoms, 216 k-points): 20 s on 16 vCPUs (AMD EPYC)."]}}